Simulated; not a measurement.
{"formula": "Zr2CoP", "space_group": "Amm2", "property": "magnetic moments under pressure", "method": {"name": "r²SCAN, from cells of slightly less and more volume with the shape and atoms relaxed, at 0 K", "program": "dft", "known_error": "In our tests of r²SCAN on three strongly magnetic metals, the net moment's fall with pressure was within 12% of the measured one in two of them, but three times too small in YFe₂, and in 29 crystals whose d ln m/d ln V was 1 or more, another meta-GGA found no magnetic order in half, and typically differed by a factor of two in the rest."}, "notes": ["The remaining notes are on the crystal's structure and ground state.", "r²SCAN puts the magnetic metals Cr, Fe and Co too low in energy beside many of their compounds, so one that has been made can seem unstable, most of all where that element is among its competing phases.", "A non-collinear magnetic order, of which none was calculated, may be lower.", "r²SCAN can give a metal moments that are too large, or that the real one lacks, and can choose the wrong order."], "caution": "The crystal's structure or ground state is in some doubt; see the notes after the results.", "values": {"log_moment_slope_with_log_volume": 2.52, "hydrostatic_bulk_modulus_GPa": 147}, "structure": {"cell": {"a": 3.704, "b": 3.681, "c": 9.858}, "sites": [["Zr", "2a", 0, 0, 0], ["Zr", "2b", 0.5, 0, 0.2866], ["Co", "2a", 0, 0, 0.7252], ["P", "2b", 0.5, 0, 0.5727]], "relaxed_in": "r²SCAN", "starting_structure": "a calculated one from the Alexandria database"}, "ground_state": {"method": "r²SCAN", "program": "dft", "energy_above_hull_meV_per_atom": 22, "magnetic_order": "antiferromagnetic"}, "notes_on_the_results": {"notes": ["With 2% less and more volume (steps of 0.02 in ln V), and the shape and atoms relaxed, in the same magnetic order, the pressure changes by +3.06 and −2.83 GPa, which is a bulk modulus of 147 GPa. Each 1% of volume changes a by 0.34%, b by 0.33% and c by 0.33%.", "The integral of the spin density's size, which is 0.46 μB per atom, changes by −5.29% when squeezed and by +4.79% when stretched, so d ln m/d ln V is 2.52.", "The remaining notes are on the crystal's structure and ground state.", "Another structure of this formula, one from the Materials Project in space group P2_1/m, lies 11 meV per atom below the crystal.", "Against the structure on which the magnetic orders were first compared, the lowest one's relaxation strains the crystal by up to 1.2% and shifts atoms by up to 0.05 Å."]}, "run_times": {"this_property": ["r²SCAN relaxation in a fixed cell, 7 runs (8 atoms, 700 k-points, spin-polarised): from 59 s (1 step) to 2.0 min (3 steps) on 16 vCPUs (Intel Xeon), summing to 11 min."]}}